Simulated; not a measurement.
{"formula": "TiNi3Pt4", "space_group": "I4/mmm", "property": "electric field gradients and quadrupole couplings", "method": {"name": "r²SCAN", "program": "our DFT code", "known_error": "These runs use our DFT code's usual PAW data, as the ground state did."}, "notes": ["The gradients are for atoms at rest. Vzz is the tensor's principal value of largest size. A coupling is the size of eQVzz/h, for the isotope's tabulated quadrupole moment Q (Stone, IAEA, INDC(NDS)-0833, 2021). A site's number counts its element's sites in the structure's order.", "Spin–orbit coupling is left out, which can move the gradients at and beside Pt. In our tests it moved some heavy elements' by next to nothing, and Bi's in Bi₂Se₃ by over half.", "We haven't compared a gradient at Pt with measurement, so the known error doesn't cover it.", "The gradients are those of the magnetic state, whose order, uneven filling of the orbitals or slight distortion can give a site a gradient or an asymmetry that the structure's symmetry forbids. Where it makes a site's atoms differ, the largest is given. An NQR line leaves out the hyperfine field of that order, which would split it.", "The remaining notes are on the crystal's structure and ground state.", "r²SCAN can give a metal moments that are too large, or that the real one lacks, and can choose the wrong order."], "caution": "Some of these results are doubtful; see the notes after them.", "values": {"sites": {"Ti": {"Vzz_1e21_V_per_m2": -2.27, "asymmetry": 0.0, "isotope": "49Ti", "quadrupole_coupling_size_MHz": 13.6, "highest_NQR_line_MHz": 2.9}, "Ni1": {"Vzz_1e21_V_per_m2": -0.15, "asymmetry": 0.0, "isotope": "61Ni", "quadrupole_coupling_size_MHz": 0.59, "highest_NQR_line_MHz": 0.295}, "Ni2": {"Vzz_1e21_V_per_m2": null}, "Pt": {"Vzz_1e21_V_per_m2": 10.6, "asymmetry": 0.24, "Vzz_axis": "along c"}}}, "structure": {"cell": {"a": 3.848, "c": 14.64}, "sites": [["Ti", "2a", 0, 0, 0], ["Ni", "2b", 0, 0, 0.5], ["Ni", "4e", 0, 0, 0.253], ["Pt", "8g", 0, 0.5, 0.1257]], "relaxed_in": "r²SCAN", "starting_structure": "a calculated one from the Alexandria database"}, "ground_state": {"method": "r²SCAN", "program": "our DFT code", "energy_above_hull_meV_per_atom": 30, "magnetic_order": "ferromagnetic"}, "notes_on_the_results": {"notes": ["In 10²¹ V/m², Vzz comes out as +0.71 (asymmetry 0.00) at Ni2. That isn't given as a value, since it changes much with the k-points.", "By Löwdin's projections in our DFT code, Pt's d orbitals hold 8.98 electrons, and dxy + dx²−y² − (dxz + dyz)/2 − dz² is −0.05, with z along the axis of Vzz. These counts move charge from anions to cations, so they compare only between sites with like neighbours, and to about 0.03 electron. A positive imbalance makes Vzz more positive, but uneven p orbitals, which aren't counted, often outweigh it.", "The gradient at Pt is what is left of large parts that cancel.", "The gradient at Ni1 is less sure than the known error says. In our repeats of gradients over 0.3 × 10²¹ V/m² that passed our other checks, our DFT code's and VASP's sizes differed by over a quarter at 17 of 48 sites of Ni, against 4% of the sites of most other elements.", "At Ti and Ni1, a coarser mesh of k-points may change the gradient by up to a quarter, or by 0.04 × 10²¹ V/m² where it is small."]}, "run_times": {"this_property": ["Our DFT code, r²SCAN single point with electric field gradients (8 atoms, 3,888 k-points, spin-polarised): 2.3 min on 16 vCPUs (Intel Xeon).", "Our DFT code, r²SCAN single point with electric field gradients on a coarser k-mesh as a check (8 atoms, 1,728 k-points, spin-polarised): 2.1 min on 4 vCPUs (Intel Xeon).", "Our DFT code, r²SCAN single point (8 atoms, 800 k-points, spin-polarised): 1.7 min on 4 vCPUs (AMD EPYC).", "Together these used 53 vCPU-minutes."]}}